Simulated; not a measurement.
{"formula": "HfRuSi2", "space_group": "Immm", "property": "Mössbauer parameters", "of": {"nucleus": "99Ru"}, "method": {"name": "r²SCAN", "program": "dft", "known_error": "In our tests its isomer shifts missed 11 measured ones by 0.06 mm/s on average, of a range of 1.9."}, "notes": ["The parameters are for atoms at rest. Velocities are for the γ ray of 89.4 keV. The coupling is eQVzz, for the excited level's tabulated quadrupole moment Q of +231 mb (Stone, IAEA, INDC(NDS)-0833, 2021). A site's number counts its element's sites in the structure's order.", "The isomer shift is against Ru metal, from the density at the nucleus by a straight line that is fitted to the measured shifts of 11 sites. Four of those are complex ions, which we calculated in salts of our own choice. We haven't compared this nucleus's calculated couplings with measured ones.", "Spin–orbit coupling is left out, which can move the gradients at and beside Hf. In our tests it moved some heavy elements' by next to nothing, and Bi's in Bi₂Se₃ by over half.", "Where the asymmetry is near 1, the signs and Vzz's axis say little."], "structure": {"cell": {"a": 5.376, "b": 7.769, "c": 17.282}, "sites": [["Hf", "4i", 0, 0, 0.1393], ["Hf", "8l", 0, 0.2584, 0.4054], ["Ru", "4g", 0, 0.2549, 0], ["Ru", "8k", 0.25, 0.25, 0.25], ["Si", "4e", 0.2684, 0, 0], ["Si", "4f", 0.277, 0.5, 0], ["Si", "4i", 0, 0, 0.2986], ["Si", "4j", 0.5, 0, 0.2072], ["Si", "8l", 0, 0.3512, 0.138]], "relaxed_in": "r²SCAN", "starting_structure": "a guess, made by putting other elements into another crystal's structure, and relaxing or resizing it with learned potentials"}, "values": {"sites": {"Ru1": {"isomer_shift_mm_per_s": -0.31, "quadrupole_coupling_mm_per_s": -0.41, "Vzz_1e21_V_per_m2": -5.3, "asymmetry": 0.41, "Vzz_axis": "along b"}, "Ru2": {"isomer_shift_mm_per_s": -0.29, "quadrupole_coupling_mm_per_s": 0.4, "Vzz_1e21_V_per_m2": 5.22, "asymmetry": 0.94, "Vzz_axis": "at 57° to its shortest bond (to Si)"}}, "mean_isomer_shift_mm_per_s": -0.3}, "ground_state": {"method": "r²SCAN", "program": "dft", "energy_above_hull_meV_per_atom": 31, "magnetic_order": "none"}, "notes_on_the_results": {"notes": ["By Löwdin's projections, Ru1's d orbitals hold 7.53 electrons, and dxy + dx²−y² − (dxz + dyz)/2 − dz² is −0.18, with z along the axis of Vzz; Ru2's d orbitals hold 7.50 electrons, and dxy + dx²−y² − (dxz + dyz)/2 − dz² is −0.09, with z along the axis of Vzz. These counts move charge from anions to cations, so they compare only between sites with like neighbours, and to about 0.03 electron. A positive imbalance makes Vzz more positive, but uneven p orbitals, which aren't counted, often outweigh it."]}, "run_times": {"this_property": ["r²SCAN single point with electric field gradients, 2 runs (24 atoms): 29 s (243 k-points) and 55 s (540 k-points) on 16 vCPUs (Intel Xeon).", "r²SCAN single point (24 atoms, 243 k-points): 45 s on 16 vCPUs (Intel Xeon).", "Together these used 34 vCPU-minutes."]}}